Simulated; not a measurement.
{"series": "ZrO2 with n Lu on cation sites and n Nb on cation sites, in a cell of 32 formula units, stress-free", "what_changes": "the number n", "about": "These values are gathered from the members' own records, and the series may have further members that aren't given here. A pair of members is compared in the methods that have both. The methods disagree on it if two put it in opposite orders, each by more than any stated margin, and it's otherwise too close to tell if one is within that margin. Signs are counted likewise. A percentage is null where the mean size is within the margin. Agreement between methods doesn't show that they're right.", "quantities": [{"quantity": "the monoclinic (P2₁/c) phase's energy over the polar phase's, in meV per formula unit", "methods_and_checks": ["DFT, from structures that the learned potential PET-MAD proposed. Each semilocal functional has its own relaxations, and any other method is a single point on those of r²SCAN+rVV10. The nearest checks against measurements follow, for r²SCAN+rVV10. The tetragonal phase's energy over the monoclinic's at 0 K, against the heats of that change in hot HfO2 and ZrO2: 28% too high on 2 values (mark 30%); the change is 98% off. This missed our marks. Whether the dopants with which one lab found a high remanent polarisation (Y, La, Sr, Ba, Nd, Sm and Er) favour polar over monoclinic HfO2, at 6.25%, more than those with a low one (Al, Ga, In, Mg, Co and Ni): 42 of 42 pairs go the right way. This met our marks. The order within either group wasn't tested. Which way HfO2's phases move with more Y, Sr, Ba, Mg or Ce, against experiment: 5 of 6 go the right way. This met our marks. The wrong one is Mg's."], "members": [{"member": "n = 0 (Zr32O64)", "r²SCAN+rVV10": -34.2, "r²SCAN": -50.4, "PBEsol": -52.7, "LDA": -39.5, "HSE06": -62.7, "RPA@r²SCAN": -39.3}, {"member": "n = 1 (Zr30LuNbO64)", "r²SCAN+rVV10": -32.7, "r²SCAN": -48.5, "PBEsol": -51.2, "LDA": -38.4, "HSE06": -59.6}, {"member": "n = 2 (Zr28Lu2Nb2O64)", "r²SCAN+rVV10": -30.4, "r²SCAN": -46.1, "PBEsol": -48.9, "LDA": -36.3, "HSE06": -56.8}, {"member": "n = 4 (Zr24Lu4Nb4O64)", "r²SCAN+rVV10": -22.9, "r²SCAN": -38.0, "PBEsol": -41.8, "LDA": -30.0, "HSE06": -47.1}], "agreement": {"margin": 2.0, "all methods": {"on_each_member's_sign": {"agree": 4, "disagree": 0}, "on_each_pair's_order": {"agree": 5, "disagree": 0, "too_close_to_tell": 1}}, "r²SCAN against r²SCAN+rVV10": {"on_each_member's_sign": {"agree": 4, "disagree": 0}, "on_each_pair's_order": {"agree": 5, "disagree": 0, "too_close_to_tell": 1}, "mean_difference": -15.7, "mean_absolute_difference_as_percent_of_the_mean_size": 52.2, "mean_absolute_difference_in_changes_between_members_as_percent_of_their_mean_size": 9.4}, "PBEsol against r²SCAN+rVV10": {"on_each_member's_sign": {"agree": 4, "disagree": 0}, "on_each_pair's_order": {"agree": 5, "disagree": 0, "too_close_to_tell": 1}, "mean_difference": -18.6, "mean_absolute_difference_as_percent_of_the_mean_size": 61.9, "mean_absolute_difference_in_changes_between_members_as_percent_of_their_mean_size": 3.3}, "LDA against r²SCAN+rVV10": {"on_each_member's_sign": {"agree": 4, "disagree": 0}, "on_each_pair's_order": {"agree": 5, "disagree": 0, "too_close_to_tell": 1}, "mean_difference": -6.0, "mean_absolute_difference_as_percent_of_the_mean_size": 20.0, "mean_absolute_difference_in_changes_between_members_as_percent_of_their_mean_size": 15.5}, "HSE06 against r²SCAN+rVV10": {"on_each_member's_sign": {"agree": 4, "disagree": 0}, "on_each_pair's_order": {"agree": 5, "disagree": 0, "too_close_to_tell": 1}, "mean_difference": -26.5, "mean_absolute_difference_as_percent_of_the_mean_size": 88.2, "mean_absolute_difference_in_changes_between_members_as_percent_of_their_mean_size": 37.0}}}, {"quantity": "the tetragonal (P4₂/nmc) phase's energy over the polar phase's, in meV per formula unit", "methods_and_checks": ["DFT, from structures that the learned potential PET-MAD proposed. Each semilocal functional has its own relaxations, and any other method is a single point on those of r²SCAN+rVV10. The nearest checks against measurements follow, for r²SCAN+rVV10. The tetragonal phase's energy over the monoclinic's at 0 K, against the heats of that change in hot HfO2 and ZrO2: 28% too high on 2 values (mark 30%); the change is 98% off. This missed our marks. Whether the dopants with which one lab found a high remanent polarisation (Y, La, Sr, Ba, Nd, Sm and Er) favour polar over monoclinic HfO2, at 6.25%, more than those with a low one (Al, Ga, In, Mg, Co and Ni): 42 of 42 pairs go the right way. This met our marks. The order within either group wasn't tested. Which way HfO2's phases move with more Y, Sr, Ba, Mg or Ce, against experiment: 5 of 6 go the right way. This met our marks. The wrong one is Mg's."], "members": [{"member": "n = 0 (Zr32O64)", "r²SCAN+rVV10": 26.8, "r²SCAN": 30.4, "PBEsol": 26.0, "LDA": 10.1, "HSE06": 31.7, "RPA@r²SCAN": 24.3}, {"member": "n = 1 (Zr30LuNbO64)", "r²SCAN+rVV10": 22.6, "r²SCAN": 25.8, "PBEsol": 22.8, "LDA": 8.2, "HSE06": 26.5}, {"member": "n = 2 (Zr28Lu2Nb2O64)", "r²SCAN+rVV10": 17.3, "r²SCAN": 19.9, "PBEsol": 18.3, "LDA": 5.1, "HSE06": 19.7}, {"member": "n = 4 (Zr24Lu4Nb4O64)", "r²SCAN+rVV10": -7.9, "r²SCAN": -6.5, "PBEsol": -3.7, "LDA": -11.9, "HSE06": -8.8}], "agreement": {"margin": 2.0, "all methods": {"on_each_member's_sign": {"agree": 4, "disagree": 0}, "on_each_pair's_order": {"agree": 5, "disagree": 0, "too_close_to_tell": 1}}, "r²SCAN against r²SCAN+rVV10": {"on_each_member's_sign": {"agree": 4, "disagree": 0}, "on_each_pair's_order": {"agree": 6, "disagree": 0}, "mean_difference": 2.7, "mean_absolute_difference_as_percent_of_the_mean_size": 14.5, "mean_absolute_difference_in_changes_between_members_as_percent_of_their_mean_size": 6.6}, "PBEsol against r²SCAN+rVV10": {"on_each_member's_sign": {"agree": 4, "disagree": 0}, "on_each_pair's_order": {"agree": 6, "disagree": 0}, "mean_difference": 1.15, "mean_absolute_difference_as_percent_of_the_mean_size": 8.3, "mean_absolute_difference_in_changes_between_members_as_percent_of_their_mean_size": 14.4}, "LDA against r²SCAN+rVV10": {"on_each_member's_sign": {"agree": 4, "disagree": 0}, "on_each_pair's_order": {"agree": 5, "disagree": 0, "too_close_to_tell": 1}, "mean_difference": -11.8, "mean_absolute_difference_as_percent_of_the_mean_size": 63.4, "mean_absolute_difference_in_changes_between_members_as_percent_of_their_mean_size": 36.8}, "HSE06 against r²SCAN+rVV10": {"on_each_member's_sign": {"agree": 4, "disagree": 0}, "on_each_pair's_order": {"agree": 6, "disagree": 0}, "mean_difference": 2.57, "mean_absolute_difference_as_percent_of_the_mean_size": 16.2, "mean_absolute_difference_in_changes_between_members_as_percent_of_their_mean_size": 17.3}}}, {"quantity": "the polar phase's gap, in eV", "methods_and_checks": ["DFT, from structures that the learned potential PET-MAD proposed. Each semilocal functional has its own relaxations, and any other method is a single point on those of r²SCAN+rVV10. The gap counts a defect's level. The nearest checks against measurements follow. The HSE06 gap, against a film of Hf0.5Zr0.5O2: 6% too high on 1 value (mark 10%). This met our marks."], "members": [{"member": "n = 0 (Zr32O64)", "r²SCAN+rVV10": 4.4, "r²SCAN": 4.4, "PBEsol": 3.87, "LDA": 3.9, "HSE06": 5.52, "G₀W₀@r²SCAN": 5.76}, {"member": "n = 1 (Zr30LuNbO64)", "r²SCAN+rVV10": 3.56, "r²SCAN": 3.57, "PBEsol": 3.14, "LDA": 3.15, "HSE06": 4.66}, {"member": "n = 2 (Zr28Lu2Nb2O64)", "r²SCAN+rVV10": 3.58, "r²SCAN": 3.59, "PBEsol": 3.16, "LDA": 3.17, "HSE06": 4.69}, {"member": "n = 4 (Zr24Lu4Nb4O64)", "r²SCAN+rVV10": 3.42, "r²SCAN": 3.46, "PBEsol": 3.03, "LDA": 3.0, "HSE06": 4.56}], "agreement": {"margin": 0.03, "all methods": {"on_each_member's_sign": {"agree": 4, "disagree": 0}, "on_each_pair's_order": {"agree": 5, "disagree": 0, "too_close_to_tell": 1}}, "r²SCAN against r²SCAN+rVV10": {"on_each_member's_sign": {"agree": 4, "disagree": 0}, "on_each_pair's_order": {"agree": 5, "disagree": 0, "too_close_to_tell": 1}, "mean_difference": 0.015, "mean_absolute_difference_as_percent_of_the_mean_size": 0.4, "mean_absolute_difference_in_changes_between_members_as_percent_of_their_mean_size": 4.1}, "PBEsol against r²SCAN+rVV10": {"on_each_member's_sign": {"agree": 4, "disagree": 0}, "on_each_pair's_order": {"agree": 5, "disagree": 0, "too_close_to_tell": 1}, "mean_difference": -0.44, "mean_absolute_difference_as_percent_of_the_mean_size": 11.8, "mean_absolute_difference_in_changes_between_members_as_percent_of_their_mean_size": 14.2}, "LDA against r²SCAN+rVV10": {"on_each_member's_sign": {"agree": 4, "disagree": 0}, "on_each_pair's_order": {"agree": 5, "disagree": 0, "too_close_to_tell": 1}, "mean_difference": -0.435, "mean_absolute_difference_as_percent_of_the_mean_size": 11.6, "mean_absolute_difference_in_changes_between_members_as_percent_of_their_mean_size": 9.5}, "HSE06 against r²SCAN+rVV10": {"on_each_member's_sign": {"agree": 4, "disagree": 0}, "on_each_pair's_order": {"agree": 5, "disagree": 0, "too_close_to_tell": 1}, "mean_difference": 1.12, "mean_absolute_difference_as_percent_of_the_mean_size": 29.9, "mean_absolute_difference_in_changes_between_members_as_percent_of_their_mean_size": 4.4}}}, {"quantity": "the barrier to uniform reversal by the tetragonal structure, in meV per formula unit", "methods_and_checks": ["DFT, from structures that the learned potential PET-MAD proposed. Each semilocal functional has its own relaxations, and any other method is a single point on those of r²SCAN+rVV10. A barrier is its top over the starting state, so it leaves out the larger climb from any lower structure on the way. Barriers have no measured values. The nearest checks against measurements follow, for r²SCAN+rVV10. The steepest slope of a uniform reversal's energy against its polarisation, on the route where it's least, against the coercive fields along c of (111) HfO2 films with Ce, Y or Zr: 7.7 times as large on 5 values (mark 50%). This missed our marks. Films switch by nuclei and moving walls."], "members": [{"member": "n = 0 (Zr32O64)", "r²SCAN+rVV10": 42.2, "r²SCAN": 40.8, "PBEsol": 41.5, "LDA": 39.0, "HSE06": 41.1, "RPA@r²SCAN": 45.6}, {"member": "n = 1 (Zr30LuNbO64)", "r²SCAN+rVV10": 39.2, "r²SCAN": 37.4, "PBEsol": 39.1, "LDA": 37.4, "HSE06": 37.1}, {"member": "n = 2 (Zr28Lu2Nb2O64)", "r²SCAN+rVV10": 35.8, "r²SCAN": 33.8, "PBEsol": 35.8, "LDA": 34.8, "HSE06": 32.4}, {"member": "n = 4 (Zr24Lu4Nb4O64)", "r²SCAN+rVV10": 32.7, "r²SCAN": 29.7, "PBEsol": 33.8, "LDA": 34.3, "HSE06": 28.4}], "agreement": {"margin": 2.0, "all methods": {"on_each_member's_sign": {"agree": 4, "disagree": 0}, "on_each_pair's_order": {"agree": 4, "disagree": 0, "too_close_to_tell": 2}}, "r²SCAN against r²SCAN+rVV10": {"on_each_member's_sign": {"agree": 4, "disagree": 0}, "on_each_pair's_order": {"agree": 6, "disagree": 0}, "mean_difference": -2.05, "mean_absolute_difference_as_percent_of_the_mean_size": 5.5, "mean_absolute_difference_in_changes_between_members_as_percent_of_their_mean_size": 15.7}, "PBEsol against r²SCAN+rVV10": {"on_each_member's_sign": {"agree": 4, "disagree": 0}, "on_each_pair's_order": {"agree": 5, "disagree": 0, "too_close_to_tell": 1}, "mean_difference": 0.075, "mean_absolute_difference_as_percent_of_the_mean_size": 1.3, "mean_absolute_difference_in_changes_between_members_as_percent_of_their_mean_size": 17.2}, "LDA against r²SCAN+rVV10": {"on_each_member's_sign": {"agree": 4, "disagree": 0}, "on_each_pair's_order": {"agree": 4, "disagree": 0, "too_close_to_tell": 2}, "mean_difference": -1.1, "mean_absolute_difference_as_percent_of_the_mean_size": 5.1, "mean_absolute_difference_in_changes_between_members_as_percent_of_their_mean_size": 47.6}, "HSE06 against r²SCAN+rVV10": {"on_each_member's_sign": {"agree": 4, "disagree": 0}, "on_each_pair's_order": {"agree": 6, "disagree": 0}, "mean_difference": -2.73, "mean_absolute_difference_as_percent_of_the_mean_size": 7.3, "mean_absolute_difference_in_changes_between_members_as_percent_of_their_mean_size": 34.2}}}, {"quantity": "the barrier to uniform reversal across the cation planes, in meV per formula unit", "methods_and_checks": ["DFT, from structures that the learned potential PET-MAD proposed. Each semilocal functional has its own relaxations, and any other method is a single point on those of r²SCAN+rVV10. A barrier is its top over the starting state, so it leaves out the larger climb from any lower structure on the way. Barriers have no measured values. The nearest checks against measurements follow, for r²SCAN+rVV10. The steepest slope of a uniform reversal's energy against its polarisation, on the route where it's least, against the coercive fields along c of (111) HfO2 films with Ce, Y or Zr: 7.7 times as large on 5 values (mark 50%). This missed our marks. Films switch by nuclei and moving walls."], "members": [{"member": "n = 0 (Zr32O64)", "r²SCAN+rVV10": 129.1, "r²SCAN": 142.4, "PBEsol": 134.8, "LDA": 130.7, "HSE06": 163.8, "RPA@r²SCAN": 144.0}, {"member": "n = 1 (Zr30LuNbO64)", "r²SCAN+rVV10": 129.1, "r²SCAN": 142.1, "PBEsol": 134.3, "LDA": 130.7, "HSE06": 162.8}, {"member": "n = 2 (Zr28Lu2Nb2O64)", "r²SCAN+rVV10": 124.7, "r²SCAN": 137.2, "PBEsol": 129.9, "LDA": 127.2, "HSE06": 157.1}, {"member": "n = 4 (Zr24Lu4Nb4O64)", "r²SCAN+rVV10": 122.1, "r²SCAN": 133.9, "PBEsol": 126.4, "LDA": 125.1, "HSE06": 152.0}], "agreement": {"margin": 2.0, "all methods": {"on_each_member's_sign": {"agree": 4, "disagree": 0}, "on_each_pair's_order": {"agree": 5, "disagree": 0, "too_close_to_tell": 1}}, "r²SCAN against r²SCAN+rVV10": {"on_each_member's_sign": {"agree": 4, "disagree": 0}, "on_each_pair's_order": {"agree": 5, "disagree": 0, "too_close_to_tell": 1}, "mean_difference": 12.7, "mean_absolute_difference_as_percent_of_the_mean_size": 10.0, "mean_absolute_difference_in_changes_between_members_as_percent_of_their_mean_size": 19.7}, "PBEsol against r²SCAN+rVV10": {"on_each_member's_sign": {"agree": 4, "disagree": 0}, "on_each_pair's_order": {"agree": 5, "disagree": 0, "too_close_to_tell": 1}, "mean_difference": 5.1, "mean_absolute_difference_as_percent_of_the_mean_size": 4.0, "mean_absolute_difference_in_changes_between_members_as_percent_of_their_mean_size": 16.5}, "LDA against r²SCAN+rVV10": {"on_each_member's_sign": {"agree": 4, "disagree": 0}, "on_each_pair's_order": {"agree": 5, "disagree": 0, "too_close_to_tell": 1}, "mean_difference": 2.17, "mean_absolute_difference_as_percent_of_the_mean_size": 1.7, "mean_absolute_difference_in_changes_between_members_as_percent_of_their_mean_size": 20.1}, "HSE06 against r²SCAN+rVV10": {"on_each_member's_sign": {"agree": 4, "disagree": 0}, "on_each_pair's_order": {"agree": 5, "disagree": 0, "too_close_to_tell": 1}, "mean_difference": 32.7, "mean_absolute_difference_as_percent_of_the_mean_size": 25.9, "mean_absolute_difference_in_changes_between_members_as_percent_of_their_mean_size": 61.8}}}, {"quantity": "the barrier on the lowest free path found, in meV per formula unit", "methods_and_checks": ["DFT, from structures that the learned potential PET-MAD proposed. Each semilocal functional has its own relaxations, and any other method is a single point on those of r²SCAN+rVV10. A barrier is its top over the starting state, so it leaves out the larger climb from any lower structure on the way. On a free path the rows of atoms needn't reverse in step, so its barrier depends on the cell's size. The main method is r²SCAN+rVV10. The other methods have only the saddle that is highest in the main one. Barriers have no measured values. The nearest checks against measurements follow, for r²SCAN+rVV10. The steepest slope of a uniform reversal's energy against its polarisation, on the route where it's least, against the coercive fields along c of (111) HfO2 films with Ce, Y or Zr: 7.7 times as large on 5 values (mark 50%). This missed our marks. Films switch by nuclei and moving walls."], "members": [{"member": "n = 0 (Zr32O64)", "note": "Its rows are in step at its top.", "r²SCAN+rVV10": 42.2, "r²SCAN": 40.8, "PBEsol": 41.6, "LDA": 38.3, "HSE06": 40.9}, {"member": "n = 1 (Zr30LuNbO64)", "r²SCAN+rVV10": 35.1, "r²SCAN": 34.3, "PBEsol": 34.5, "LDA": 30.8, "HSE06": 33.7}, {"member": "n = 2 (Zr28Lu2Nb2O64)", "note": "Its rows are in step at its top.", "r²SCAN+rVV10": 33.2, "r²SCAN": 31.4, "PBEsol": 33.4, "LDA": 31.6, "HSE06": 29.8}, {"member": "n = 4 (Zr24Lu4Nb4O64)", "r²SCAN+rVV10": 24.2, "r²SCAN": 20.4, "PBEsol": 25.8, "LDA": 26.3, "HSE06": 17.2}], "agreement": {"margin": 2.0, "all methods": {"on_each_member's_sign": {"agree": 4, "disagree": 0}, "on_each_pair's_order": {"agree": 5, "disagree": 0, "too_close_to_tell": 1}}, "r²SCAN against r²SCAN+rVV10": {"on_each_member's_sign": {"agree": 4, "disagree": 0}, "on_each_pair's_order": {"agree": 5, "disagree": 0, "too_close_to_tell": 1}, "mean_difference": -1.95, "mean_absolute_difference_as_percent_of_the_mean_size": 5.8, "mean_absolute_difference_in_changes_between_members_as_percent_of_their_mean_size": 16.8}, "PBEsol against r²SCAN+rVV10": {"on_each_member's_sign": {"agree": 4, "disagree": 0}, "on_each_pair's_order": {"agree": 5, "disagree": 0, "too_close_to_tell": 1}, "mean_difference": 0.15, "mean_absolute_difference_as_percent_of_the_mean_size": 2.2, "mean_absolute_difference_in_changes_between_members_as_percent_of_their_mean_size": 13.2}, "LDA against r²SCAN+rVV10": {"on_each_member's_sign": {"agree": 4, "disagree": 0}, "on_each_pair's_order": {"agree": 5, "disagree": 0, "too_close_to_tell": 1}, "mean_difference": -1.93, "mean_absolute_difference_as_percent_of_the_mean_size": 8.8, "mean_absolute_difference_in_changes_between_members_as_percent_of_their_mean_size": 38.5}, "HSE06 against r²SCAN+rVV10": {"on_each_member's_sign": {"agree": 4, "disagree": 0}, "on_each_pair's_order": {"agree": 5, "disagree": 0, "too_close_to_tell": 1}, "mean_difference": -3.28, "mean_absolute_difference_as_percent_of_the_mean_size": 9.7, "mean_absolute_difference_in_changes_between_members_as_percent_of_their_mean_size": 34.2}}}, {"quantity": "the polarisation that reverses by the tetragonal structure, in μC/cm²", "methods_and_checks": ["DFT, from structures that the learned potential PET-MAD proposed. Each semilocal functional has its own relaxations, and any other method is a single point on those of r²SCAN+rVV10. The nearest checks against measurements follow, for r²SCAN+rVV10. The polarisation by the tetragonal route, against spontaneous ones inferred from Y-doped HfO2 films: 12% off on 3 values (mark 20%). This met our marks. That polarisation, against √3 times the remanent one of (111) HfO2 films with Ce, Y or Zr: 2.1 times as large on 5 values (mark 20%); the changes are 46% off; 2 of 2 go the right way. This missed our marks. A remanent value counts only the part of a film that is polar and switches."], "members": [{"member": "n = 0 (Zr32O64)", "r²SCAN+rVV10": 53.7, "r²SCAN": 51.7, "PBEsol": 54.5, "LDA": 56.4}, {"member": "n = 1 (Zr30LuNbO64)", "r²SCAN+rVV10": 53.6, "r²SCAN": 51.5, "PBEsol": 54.3, "LDA": 56.5}, {"member": "n = 2 (Zr28Lu2Nb2O64)", "r²SCAN+rVV10": 53.7, "r²SCAN": 51.5, "PBEsol": 54.5, "LDA": 56.6}, {"member": "n = 4 (Zr24Lu4Nb4O64)", "r²SCAN+rVV10": 53.6, "r²SCAN": 51.1, "PBEsol": 54.4, "LDA": 57.0}], "agreement": {"margin": 0.3, "all methods": {"on_each_member's_sign": {"agree": 4, "disagree": 0}, "on_each_pair's_order": {"agree": 0, "disagree": 3, "too_close_to_tell": 3}}, "r²SCAN against r²SCAN+rVV10": {"on_each_member's_sign": {"agree": 4, "disagree": 0}, "on_each_pair's_order": {"agree": 0, "disagree": 0, "too_close_to_tell": 6}, "mean_difference": -2.2, "mean_absolute_difference_as_percent_of_the_mean_size": 4.1, "mean_absolute_difference_in_changes_between_members_as_percent_of_their_mean_size": null}, "PBEsol against r²SCAN+rVV10": {"on_each_member's_sign": {"agree": 4, "disagree": 0}, "on_each_pair's_order": {"agree": 0, "disagree": 0, "too_close_to_tell": 6}, "mean_difference": 0.775, "mean_absolute_difference_as_percent_of_the_mean_size": 1.4, "mean_absolute_difference_in_changes_between_members_as_percent_of_their_mean_size": null}, "LDA against r²SCAN+rVV10": {"on_each_member's_sign": {"agree": 4, "disagree": 0}, "on_each_pair's_order": {"agree": 0, "disagree": 0, "too_close_to_tell": 6}, "mean_difference": 2.97, "mean_absolute_difference_as_percent_of_the_mean_size": 5.5, "mean_absolute_difference_in_changes_between_members_as_percent_of_their_mean_size": null}}}, {"quantity": "the polarisation that reverses across the cation planes, in μC/cm²", "methods_and_checks": ["DFT, from structures that the learned potential PET-MAD proposed. Each semilocal functional has its own relaxations, and any other method is a single point on those of r²SCAN+rVV10. The nearest checks against measurements follow, for r²SCAN+rVV10. The polarisation by the tetragonal route, against spontaneous ones inferred from Y-doped HfO2 films: 12% off on 3 values (mark 20%). This met our marks. That polarisation, against √3 times the remanent one of (111) HfO2 films with Ce, Y or Zr: 2.1 times as large on 5 values (mark 20%); the changes are 46% off; 2 of 2 go the right way. This missed our marks. A remanent value counts only the part of a film that is polar and switches."], "members": [{"member": "n = 0 (Zr32O64)", "r²SCAN+rVV10": 66.5, "r²SCAN": 67.8, "PBEsol": 66.2, "LDA": 66.1}, {"member": "n = 1 (Zr30LuNbO64)", "r²SCAN+rVV10": 66.6, "r²SCAN": 68.0, "PBEsol": 66.3, "LDA": 66.1}, {"member": "n = 2 (Zr28Lu2Nb2O64)", "r²SCAN+rVV10": 66.4, "r²SCAN": 67.9, "PBEsol": 66.2, "LDA": 65.9}, {"member": "n = 4 (Zr24Lu4Nb4O64)", "r²SCAN+rVV10": 66.3, "r²SCAN": 68.2, "PBEsol": 66.1, "LDA": 65.6}], "agreement": {"margin": 0.3, "all methods": {"on_each_member's_sign": {"agree": 4, "disagree": 0}, "on_each_pair's_order": {"agree": 0, "disagree": 1, "too_close_to_tell": 5}}, "r²SCAN against r²SCAN+rVV10": {"on_each_member's_sign": {"agree": 4, "disagree": 0}, "on_each_pair's_order": {"agree": 0, "disagree": 0, "too_close_to_tell": 6}, "mean_difference": 1.53, "mean_absolute_difference_as_percent_of_the_mean_size": 2.3, "mean_absolute_difference_in_changes_between_members_as_percent_of_their_mean_size": null}, "PBEsol against r²SCAN+rVV10": {"on_each_member's_sign": {"agree": 4, "disagree": 0}, "on_each_pair's_order": {"agree": 0, "disagree": 0, "too_close_to_tell": 6}, "mean_difference": -0.25, "mean_absolute_difference_as_percent_of_the_mean_size": 0.4, "mean_absolute_difference_in_changes_between_members_as_percent_of_their_mean_size": null}, "LDA against r²SCAN+rVV10": {"on_each_member's_sign": {"agree": 4, "disagree": 0}, "on_each_pair's_order": {"agree": 0, "disagree": 0, "too_close_to_tell": 6}, "mean_difference": -0.525, "mean_absolute_difference_as_percent_of_the_mean_size": 0.8, "mean_absolute_difference_in_changes_between_members_as_percent_of_their_mean_size": null}}}]}